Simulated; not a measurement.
{"material": "amorphous SiO₂/largely crystalline HfO₂ with an oxide layer of 75% Ge and 25% In", "family": "dipole layers between amorphous silica and largely crystalline hafnia", "design": {"dopant": "In", "codopant": "Ge", "share": 75}, "added_cations_1e14_per_cm2": {"Ge": 5.44, "In": 1.81}, "method": "Learned potentials made this structure. NEP89 quenched the two films, and PET-MAD relaxed them, and then, with every mass set to 25 u, melted the middle of the stack at 5000 K, held it at 3200 K for 4.5 ps, cooled it to 1400 K in 9 ps and then to 100 K, and relaxed it. r²SCAN at 500 eV (PAW, Γ point, dipole correction) then relaxed it for up to 12 steps, towards 0.12 eV/Å. Atoms tagged 0 stayed where the potentials put them, and those tagged 2 moved as one body. The undoped stacks' and crystalline oxides' values were calculated beforehand in the DFT code, with the same PAW files. A threshold shift is the vacuum step of a blank, which is the same stack with a layer of HfO₂, less this stack's.", "check_against_measurements": "This method missed its check: for six elements, differences between mean shifts were 0.32 V off, where 0.25 was allowed and predicting no change gives 0.44. That supports a large change's direction, and not its size. The other quantities are unchecked. No measured shift was compared for Ge. No measured shift was compared for In.", "limits": "There is no silicon channel, gate metal or fixed charge, and the layer was put at the interface by hand. The potentials have no explicit long-range electrostatics. PET-MAD's energies favour large dipoles more than r²SCAN's do, so it probably exaggerates differences between layers. The slab's free faces can set its gap. The melt's height is fixed by an assumed volume for each oxide, which the added thickness mostly repeats.", "note": "This is one small glass. Its step scatters from glass to glass by 0.6 to 1.2 V, depending on the layer, so only the mean of many is a prediction. A state's shares are as the DFT code divides it among the atoms, and another division would give other shares.", "zero_of_the_shifts": "The blank only adds HfO₂ to HfO₂, which should shift nothing, yet its vacuum step lies 0.26 ± 0.05 V from that of the stack with no layer, for an unknown cause. So the zero of these shifts is unsure by about that much, and those from the blank were mostly more negative than the measured ones. This layer's mean shift is negative from the blank and positive from the stack with no layer, so the calculation doesn't show which way it moves a threshold.", "threshold_shift_of_all_cells_V": {"mean": -0.107, "standard_error": 0.071, "cells": 124, "mean_from_the_stack_with_no_layer": 0.168}, "r2SCAN": {"vacuum_step_hafnia_less_silica_eV": -0.584, "slab_gap_eV": 2.99, "highest_filled_state_shares": {"O": 0.96, "Si": 0.0, "Hf": 0.04, "In": 0.0, "Ge": 0.0}, "lowest_empty_state_shares": {"O": 0.55, "Si": 0.04, "Hf": 0.05, "In": 0.25, "Ge": 0.11}, "threshold_shift_V": -0.184, "largest_force_left_eV_per_angstrom": 0.08, "dopants": {"Ge": {"effective_coordination_number": 4.1, "oxygen_bond_angstrom": 1.762, "share_of_its_oxygens_on_Si": 0.36, "share_of_its_oxygens_on_Hf": 0.59}, "In": {"effective_coordination_number": 4.51, "oxygen_bond_angstrom": 2.14, "share_of_its_oxygens_on_Si": 0.38, "share_of_its_oxygens_on_Hf": 0.62}}, "Si_O_Si_bridges": 42, "oxygens_on_one_Si": 12, "O_O_bonds": 0}, "structure_from_the_learned_potentials": {"cell_angstrom": [10.5, 10.5, 29.0], "elements": "O Si Si O O Si Si O O Si O O O O O O Si Si O O O O O Si O O O O O Si O O Si Si Si O O O O O Si O Si O O Si O Si O O O O O O Si Si Si O Si O Si O O O O O Si Si Si O O O O O Hf O O O O O Hf O Hf O Hf O O O O Hf O O O O O Hf O Hf Hf O Hf O O Hf Hf O O O O Hf O O Hf O O Hf Hf O Hf Hf O Hf Hf O O O Hf O O O O Hf O Hf O O Hf Hf O O O O O O In O O O In Ge Ge Ge O O O O O O Ge Ge O O O Ge O O O", "tags": "10001001011011011111001100001111101001110010110010011001110010110010011122221221212122121122222112222121121211221221121211111121211221122211111111111111111111111111111", "positions_angstrom": [[1.312, 3.308, 10.786], [0.858, 0.258, 6.489], [0.683, 7.931, 6.141], [0.767, 7.976, 7.771], [6.919, 3.281, 12.917], [5.648, 7.048, 6.396], [1.409, 3.101, 6.554], [3.665, 7.4, 12.209], [6.904, 7.275, 5.343], [3.664, 1.174, 11.651], [0.218, 10.328, 12.265], [8.52, 2.298, 8.017], [5.286, 0.839, 11.719], [8.011, 9.712, 11.63], [2.857, 6.079, 7.861], [2.856, 10.337, 12.118], [2.18, 6.755, 12.008], [8.144, 2.415, 12.27], [10.241, 5.512, 11.166], [1.759, 9.102, 10.188], [10.346, 3.455, 6.296], [1.143, 9.414, 5.607], [8.189, 8.798, 16.169], [8.478, 9.123, 10.157], [4.306, 6.373, 5.74], [8.108, 4.556, 6.795], [7.948, 8.412, 7.428], [8.141, 2.042, 5.543], [8.894, 7.676, 10.76], [8.061, 2.922, 9.418], [7.709, 5.379, 11.448], [2.145, 6.285, 10.436], [4.97, 6.741, 11.558], [8.178, 8.204, 5.807], [7.235, 8.672, 12.603], [1.36, 10.481, 8.012], [1.685, 6.778, 5.613], [3.179, 1.661, 10.164], [6.988, 9.334, 9.441], [1.268, 8.025, 12.428], [8.206, 0.493, 6.097], [6.148, 6.028, 7.544], [10.36, 3.89, 11.083], [6.993, 0.261, 7.192], [1.886, 5.498, 12.962], [1.498, 9.507, 11.765], [1.627, 2.932, 8.141], [8.802, 3.104, 6.62], [9.818, 9.579, 9.377], [5.395, 8.51, 7.125], [6.852, 3.969, 9.046], [9.452, 3.655, 9.777], [4.682, 6.463, 9.97], [9.749, 0.4, 6.611], [2.838, 5.842, 6.267], [2.382, 2.976, 9.602], [8.84, 6.102, 10.562], [5.194, 5.374, 12.408], [6.639, 9.308, 7.86], [1.596, 1.596, 5.921], [1.751, 5.155, 14.549], [2.412, 4.269, 5.981], [6.261, 7.69, 11.797], [7.746, 2.02, 10.721], [9.667, 7.594, 5.618], [8.064, 9.692, 5.102], [3.296, 5.778, 9.404], [0.899, 9.18, 8.862], [7.376, 5.182, 8.112], [8.458, 6.001, 8.985], [3.495, 2.308, 12.777], [3.462, 4.174, 9.52], [4.585, 6.583, 22.086], [4.255, 8.333, 23.897], [3.106, 10.083, 23.472], [7.064, 4.833, 23.851], [5.764, 4.769, 20.263], [9.508, 8.336, 23.895], [7.106, 10.087, 21.892], [8.96, 3.419, 15.939], [0.443, 1.334, 22.365], [3.356, 8.958, 16.164], [5.699, 4.833, 22.373], [6.929, 6.803, 18.851], [3.109, 3.083, 23.469], [1.812, 4.839, 23.848], [1.232, 7.225, 17.501], [7.112, 6.577, 21.89], [0.311, 9.894, 17.912], [4.719, 10.176, 19.509], [4.582, 3.083, 22.078], [4.581, 10.086, 22.087], [9.834, 6.587, 22.082], [1.81, 1.334, 23.838], [9.507, 4.839, 23.898], [1.405, 10.186, 19.665], [0.336, 8.573, 15.376], [8.362, 6.584, 23.475], [5.697, 1.336, 22.376], [9.505, 1.329, 23.893], [8.361, 3.084, 23.48], [5.584, 10.009, 17.805], [1.857, 3.087, 21.885], [10.236, 3.189, 19.408], [3.166, 7.177, 16.901], [7.113, 3.084, 21.893], [2.994, 1.161, 19.1], [9.833, 3.088, 22.089], [0.42, 1.417, 20.255], [6.234, 9.827, 15.999], [9.827, 10.084, 22.076], [7.066, 8.333, 23.843], [9.236, 1.642, 16.682], [1.857, 10.081, 21.884], [1.861, 6.583, 21.885], [6.886, 2.976, 19.631], [5.083, 6.498, 19.525], [4.252, 1.338, 23.897], [9.901, 8.168, 17.148], [3.109, 6.582, 23.473], [3.113, 6.517, 19.064], [3.654, 2.502, 14.713], [1.17, 6.588, 19.486], [4.874, 5.96, 17.443], [0.558, 4.861, 20.303], [2.889, 1.349, 16.262], [0.448, 4.838, 22.37], [8.6, 2.148, 18.671], [1.814, 8.336, 23.842], [2.041, 3.602, 14.805], [0.764, 8.379, 20.318], [8.36, 10.083, 23.474], [7.063, 1.338, 23.852], [8.268, 6.278, 20.058], [5.367, 8.373, 20.269], [4.254, 4.829, 23.892], [0.447, 8.337, 22.367], [5.695, 8.335, 22.373], [0.731, 2.264, 17.782], [10.489, 4.738, 17.91], [10.474, 0.727, 15.342], [5.772, 1.37, 20.2], [0.227, 5.45, 14.996], [8.476, 4.344, 19.88], [9.783, 9.741, 13.988], [3.037, 9.217, 19.11], [8.335, 8.031, 13.65], [9.623, 7.184, 18.982], [1.65, 10.09, 16.101], [2.491, 2.193, 17.79], [7.6, 7.201, 15.267], [6.812, 5.014, 12.907], [5.998, 7.805, 15.593], [7.372, 5.637, 14.401], [6.337, 9.563, 13.636], [7.624, 0.748, 16.164], [8.778, 6.405, 16.428], [4.887, 3.858, 15.391], [4.856, 4.242, 17.079], [6.131, 0.779, 13.248], [9.606, 3.11, 12.319], [6.091, 3.363, 17.892], [7.91, 1.124, 13.242], [9.77, 4.893, 16.338], [5.236, 0.991, 14.738], [3.26, 3.752, 17.743], [2.795, 6.068, 15.375]]}, "structure_after_r2SCAN": {"cell_angstrom": [10.5, 10.5, 29.0], "elements": "O Si Si O O Si Si O O Si O O O O O O Si Si O O O O O Si O O O O O Si O O Si Si Si O O O O O Si O Si O O Si O Si O O O O O O Si Si Si O Si O Si O O O O O Si Si Si O O O O O Hf O O O O O Hf O Hf O Hf O O O O Hf O O O O O Hf O Hf Hf O Hf O O Hf Hf O O O O Hf O O Hf O O Hf Hf O Hf Hf O Hf Hf O O O Hf O O O O Hf O Hf O O Hf Hf O O O O O O In O O O In Ge Ge Ge O O O O O O Ge Ge O O O Ge O O O", "tags": "10001001011011011111001100001111101001110010110010011001110010110010011122221221212122121122222112222121121211221221121211111121211221122211111111111111111111111111111", "positions_angstrom": [[1.307, 3.362, 10.767], [0.858, 0.258, 6.489], [0.683, 7.931, 6.141], [0.767, 7.976, 7.771], [6.912, 3.347, 12.922], [5.648, 7.048, 6.396], [1.409, 3.101, 6.554], [3.643, 7.455, 12.174], [6.904, 7.275, 5.343], [3.595, 1.247, 11.644], [0.196, 10.398, 12.214], [8.52, 2.298, 8.017], [5.232, 1.017, 11.692], [7.994, 9.779, 11.603], [2.857, 6.079, 7.861], [2.843, 10.377, 12.104], [2.157, 6.815, 11.972], [8.142, 2.485, 12.273], [10.227, 5.55, 11.14], [1.758, 9.126, 10.186], [10.346, 3.455, 6.296], [1.143, 9.414, 5.607], [8.001, 9.003, 16.12], [8.478, 9.154, 10.154], [4.306, 6.373, 5.74], [8.108, 4.556, 6.795], [7.948, 8.412, 7.428], [8.141, 2.042, 5.543], [8.878, 7.713, 10.764], [8.067, 2.934, 9.417], [7.704, 5.413, 11.463], [2.132, 6.328, 10.405], [4.939, 6.796, 11.514], [8.178, 8.204, 5.807], [7.136, 8.788, 12.562], [1.36, 10.481, 8.012], [1.685, 6.778, 5.613], [3.134, 1.675, 10.134], [6.984, 9.345, 9.436], [1.244, 8.074, 12.406], [8.206, 0.493, 6.097], [6.148, 6.028, 7.544], [10.356, 3.933, 11.066], [6.993, 0.261, 7.192], [1.863, 5.552, 12.91], [1.474, 9.556, 11.758], [1.627, 2.932, 8.141], [8.802, 3.104, 6.62], [9.815, 9.594, 9.364], [5.395, 8.51, 7.125], [6.852, 3.969, 9.046], [9.455, 3.671, 9.761], [4.664, 6.524, 9.926], [9.749, 0.4, 6.611], [2.838, 5.842, 6.267], [2.374, 3.01, 9.595], [8.818, 6.143, 10.569], [5.155, 5.4, 12.31], [6.639, 9.308, 7.86], [1.596, 1.596, 5.921], [1.602, 5.29, 14.495], [2.412, 4.269, 5.981], [6.223, 7.748, 11.761], [7.751, 2.058, 10.734], [9.667, 7.594, 5.618], [8.064, 9.692, 5.102], [3.29, 5.801, 9.398], [0.899, 9.18, 8.862], [7.376, 5.182, 8.112], [8.434, 6.019, 8.993], [3.334, 2.385, 12.742], [3.468, 4.198, 9.526], [4.38, 6.981, 21.974], [4.05, 8.73, 23.784], [2.902, 10.481, 23.359], [6.859, 5.231, 23.738], [5.589, 5.136, 20.148], [9.303, 8.734, 23.782], [6.902, 10.484, 21.779], [8.77, 3.579, 15.726], [0.238, 1.731, 22.252], [3.18, 9.192, 16.018], [5.495, 5.23, 22.26], [6.821, 7.193, 18.764], [2.905, 3.48, 23.356], [1.607, 5.236, 23.735], [1.084, 7.509, 17.442], [6.908, 6.975, 21.777], [0.073, 10.187, 17.801], [4.489, 10.541, 19.426], [4.378, 3.481, 21.966], [4.376, 10.484, 21.974], [9.629, 6.984, 21.969], [1.606, 1.731, 23.725], [9.302, 5.236, 23.785], [1.17, 10.584, 19.548], [0.175, 8.788, 15.288], [8.158, 6.981, 23.362], [5.493, 1.733, 22.263], [9.3, 1.727, 23.78], [8.156, 3.482, 23.367], [5.364, 10.289, 17.736], [1.652, 3.485, 21.772], [10.046, 3.574, 19.274], [2.99, 7.432, 16.8], [6.908, 3.482, 21.78], [2.809, 1.54, 19.074], [9.628, 3.485, 21.976], [0.209, 1.8, 20.153], [6.079, 10.032, 15.97], [9.622, 10.481, 21.964], [6.861, 8.731, 23.73], [9.082, 1.867, 16.617], [1.652, 10.478, 21.771], [1.657, 6.98, 21.772], [6.708, 3.326, 19.524], [4.966, 6.864, 19.4], [4.047, 1.736, 23.784], [9.737, 8.406, 17.061], [2.904, 6.98, 23.36], [2.997, 6.892, 18.964], [3.522, 2.665, 14.669], [1.076, 7.02, 19.48], [4.726, 6.251, 17.332], [0.362, 5.277, 20.165], [2.766, 1.557, 16.232], [0.243, 5.235, 22.257], [8.424, 2.503, 18.561], [1.609, 8.733, 23.729], [1.899, 3.746, 14.803], [0.522, 8.797, 20.222], [8.156, 10.48, 23.361], [6.859, 1.735, 23.739], [8.143, 6.622, 19.98], [5.152, 8.748, 20.16], [4.049, 5.227, 23.779], [0.242, 8.735, 22.254], [5.491, 8.732, 22.26], [0.57, 2.499, 17.683], [10.227, 4.912, 17.713], [10.313, 0.954, 15.246], [5.574, 1.742, 20.081], [0.049, 5.601, 14.809], [8.292, 4.696, 19.796], [9.62, 9.956, 13.912], [2.791, 9.593, 18.969], [8.208, 8.176, 13.641], [9.517, 7.444, 18.875], [1.474, 10.325, 16.026], [2.324, 2.493, 17.699], [7.424, 7.398, 15.216], [6.752, 5.083, 12.894], [5.823, 8.014, 15.528], [7.184, 5.806, 14.375], [6.202, 9.703, 13.535], [7.479, 0.944, 16.138], [8.633, 6.609, 16.313], [4.729, 4.077, 15.275], [4.681, 4.541, 16.948], [6.071, 0.934, 13.218], [9.607, 3.161, 12.309], [5.927, 3.709, 17.787], [7.881, 1.188, 13.239], [9.554, 5.068, 16.135], [5.145, 1.178, 14.678], [3.092, 4.048, 17.612], [2.588, 6.244, 15.341]]}, "run_times": ["melt and quench of 2 cells with the learned potential PET-MAD, 64 runs (167 atoms): 2,345 to 8,513 s each on 4 vCPUs (AMD EPYC, Intel Xeon).", "r²SCAN relaxation, 126 runs (167 atoms): 116 to 744 s each on 16 vCPUs (AMD EPYC, Intel Xeon).", "HSE06 single point, 4 runs (167 atoms): 436 to 985 s each on 16 vCPUs (AMD EPYC, Intel Xeon).", "r²SCAN relaxation (167 atoms): 988 s on 16 vCPUs (Intel Xeon)."]}